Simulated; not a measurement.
{"material": "amorphous SiO₂/largely crystalline HfO₂ with an oxide layer of 75% Pa and 25% B", "family": "dipole layers between amorphous silica and largely crystalline hafnia", "design": {"dopant": "B", "codopant": "Pa", "share": 75}, "added_cations_1e14_per_cm2": {"B": 1.81, "Pa": 5.44}, "method": "Learned potentials made this structure. NEP89 quenched the two films, and PET-MAD relaxed them, and then, with every mass set to 25 u, melted the middle of the stack at 5000 K, held it at 3200 K for 4.5 ps, cooled it to 1400 K in 9 ps and then to 100 K, and relaxed it. r²SCAN at 500 eV (PAW, Γ point, dipole correction) then relaxed it for up to 12 steps, towards 0.12 eV/Å. Atoms tagged 0 stayed where the potentials put them, and those tagged 2 moved as one body. The undoped stacks' and crystalline oxides' values were calculated beforehand in the DFT code, with the same PAW files. A threshold shift is the vacuum step of a blank, which is the same stack with a layer of HfO₂, less this stack's.", "check_against_measurements": "This method missed its check: for six elements, differences between mean shifts were 0.32 V off, where 0.25 was allowed and predicting no change gives 0.44. That supports a large change's direction, and not its size. The other quantities are unchecked. No measured shift was compared for B. No measured shift was compared for Pa.", "limits": "There is no silicon channel, gate metal or fixed charge, and the layer was put at the interface by hand. The potentials have no explicit long-range electrostatics. PET-MAD's energies favour large dipoles more than r²SCAN's do, so it probably exaggerates differences between layers. The slab's free faces can set its gap. The melt's height is fixed by an assumed volume for each oxide, which the added thickness mostly repeats.", "note": "This is one small glass. Its step scatters from glass to glass by 0.6 to 1.2 V, depending on the layer, so only the mean of many is a prediction. A state's shares are as the DFT code divides it among the atoms, and another division would give other shares.", "zero_of_the_shifts": "The blank only adds HfO₂ to HfO₂, which should shift nothing, yet its vacuum step lies 0.26 ± 0.05 V from that of the stack with no layer, for an unknown cause. So the zero of these shifts is unsure by about that much, and those from the blank were mostly more negative than the measured ones. This layer's mean shift is negative from the blank and positive from the stack with no layer, so the calculation doesn't show which way it moves a threshold.", "threshold_shift_of_all_cells_V": {"mean": -0.244, "standard_error": 0.064, "cells": 126, "mean_from_the_stack_with_no_layer": 0.022}, "r2SCAN": {"vacuum_step_hafnia_less_silica_eV": -1.949, "slab_gap_eV": 2.618, "highest_filled_state_shares": {"O": 0.77, "Si": 0.01, "Hf": 0.0, "Pa": 0.22, "B": 0.0}, "lowest_empty_state_shares": {"O": 0.12, "Si": 0.0, "Hf": 0.01, "Pa": 0.87, "B": 0.0}, "threshold_shift_V": 0.584, "largest_force_left_eV_per_angstrom": 0.084, "dopants": {"B": {"effective_coordination_number": 3.0, "oxygen_bond_angstrom": 1.369, "share_of_its_oxygens_on_Si": 0.33, "share_of_its_oxygens_on_Hf": 0.0}, "Pa": {"effective_coordination_number": 5.34, "oxygen_bond_angstrom": 2.175, "share_of_its_oxygens_on_Si": 0.15, "share_of_its_oxygens_on_Hf": 0.56}}, "Si_O_Si_bridges": 42, "oxygens_on_one_Si": 12, "O_O_bonds": 0}, "structure_from_the_learned_potentials": {"cell_angstrom": [10.5, 10.5, 30.0], "elements": "O O O O O Si Si O Si Si Si Si O O O O O O Si O O O Si O Si Si O Si Si O O O O O O Si O O O O Si O O O O Si Si Si O O O Si Si Si O O O O O O O Si O O O Si O O Si Si O O Hf O O O Hf Hf O O O O Hf O O Hf O O Hf O Hf O O O Hf O O O O O Hf Hf O O O O O O O Hf O O O O O O O Hf Hf Hf Hf O O O O O Hf O O Hf Hf O O Hf Hf O O Hf Hf O Hf Hf O O O O Pa O B O Pa O O O O O O O O Pa Pa B O Pa O Pa O O O O", "tags": "00011101110100101100001110110011101000110001010010101100001001111000111112211211212111211122221112222112222221121112112221112222221211211211122111111111111111111111111111", "positions_angstrom": [[0.65, 7.372, 8.859], [7.923, 1.244, 9.088], [8.606, 9.774, 6.075], [3.229, 3.72, 16.97], [4.286, 6.702, 10.97], [7.788, 6.756, 10.281], [7.054, 9.508, 6.518], [6.667, 7.63, 11.026], [8.055, 2.829, 9.427], [5.379, 3.086, 11.249], [3.577, 5.791, 7.45], [5.275, 7.692, 11.823], [9.646, 9.429, 8.383], [1.666, 3.479, 5.523], [9.107, 7.663, 10.373], [0.365, 2.667, 7.621], [10.379, 5.129, 12.174], [1.148, 7.124, 13.157], [6.63, 6.561, 7.253], [2.725, 1.775, 7.145], [2.504, 6.864, 6.851], [7.392, 6.573, 8.698], [10.08, 1.75, 12.881], [1.238, 9.169, 14.44], [5.271, 3.271, 14.122], [6.426, 0.661, 8.825], [5.158, 0.274, 9.754], [9.184, 4.264, 11.579], [10.016, 9.482, 6.815], [9.395, 3.806, 5.75], [9.346, 3.367, 10.226], [8.04, 5.368, 11.129], [4.818, 9.286, 11.873], [0.58, 0.2, 6.632], [3.782, 6.347, 16.658], [1.262, 1.297, 7.634], [8.175, 3.65, 8.063], [7.003, 2.709, 5.824], [6.669, 3.04, 10.282], [4.278, 3.98, 10.481], [0.353, 3.848, 6.474], [1.536, 0.612, 9.063], [5.041, 6.431, 7.542], [2.777, 0.204, 11.218], [3.737, 4.37, 6.704], [8.349, 5.24, 17.246], [5.783, 1.675, 6.133], [3.136, 2.977, 6.139], [6.271, 2.078, 14.631], [4.432, 2.27, 5.406], [0.339, 1.296, 11.487], [7.929, 3.869, 6.477], [3.442, 5.386, 10.447], [1.268, 0.283, 10.635], [6.676, 9.743, 8.091], [6.801, 7.912, 6.348], [5.627, 1.62, 7.768], [6.175, 0.134, 5.692], [5.59, 7.365, 13.389], [0.434, 5.36, 7.091], [0.163, 8.031, 6.398], [10.223, 8.479, 9.579], [0.564, 9.328, 10.658], [4.892, 1.599, 11.821], [3.145, 7.845, 14.202], [0.928, 6.899, 7.304], [2.892, 5.455, 8.882], [7.207, 5.324, 6.366], [4.38, 0.181, 11.138], [1.315, 5.542, 12.796], [2.269, 5.258, 11.52], [1.146, 6.91, 16.103], [10.289, 2.79, 18.332], [1.614, 0.158, 22.581], [10.358, 8.263, 24.591], [6.926, 6.422, 20.858], [6.794, 7.608, 18.977], [3.361, 1.574, 23.064], [0.162, 9.434, 20.559], [10.323, 1.449, 20.915], [6.862, 0.204, 24.536], [8.251, 9.124, 19.092], [10.359, 6.823, 23.067], [10.065, 0.365, 16.58], [8.777, 1.314, 18.826], [8.936, 5.4, 20.427], [5.109, 7.937, 22.777], [7.644, 9.381, 14.896], [1.577, 0.527, 20.311], [5.621, 8.746, 20.007], [5.11, 9.411, 24.166], [8.621, 5.409, 22.582], [3.36, 0.205, 24.537], [8.607, 7.935, 22.78], [1.961, 2.987, 15.121], [0.704, 3.475, 16.72], [5.712, 3.792, 12.65], [6.856, 8.263, 24.594], [5.11, 2.689, 22.774], [6.862, 5.454, 24.536], [5.11, 4.16, 24.164], [1.599, 7.877, 20.495], [2.549, 1.092, 16.118], [10.363, 5.454, 24.541], [3.36, 5.456, 24.539], [3.361, 8.265, 24.592], [8.621, 0.157, 22.582], [1.612, 5.408, 22.582], [10.362, 0.203, 24.539], [5.174, 4.88, 16.888], [5.105, 10.09, 14.643], [8.61, 2.686, 22.779], [3.156, 4.748, 19.338], [4.46, 0.855, 18.657], [5.505, 6.027, 18.672], [1.61, 7.936, 22.78], [1.604, 7.177, 18.668], [3.674, 2.762, 19.051], [3.359, 6.825, 23.066], [6.858, 6.824, 23.067], [1.61, 9.41, 24.167], [9.774, 8.172, 16.618], [7.998, 3.676, 20.268], [3.843, 2.51, 14.413], [5.115, 0.162, 22.581], [10.362, 3.013, 24.588], [8.611, 9.409, 24.166], [6.858, 3.015, 24.59], [1.613, 2.686, 22.777], [1.613, 4.159, 24.166], [8.885, 0.017, 20.44], [3.362, 3.014, 24.591], [3.359, 1.552, 20.894], [4.856, 5.455, 20.464], [6.859, 1.576, 23.066], [10.403, 6.743, 20.981], [9.659, 5.745, 16.416], [8.614, 4.16, 24.166], [4.8, 10.409, 20.447], [6.814, 0.99, 20.619], [7.012, 2.499, 19.117], [10.362, 1.573, 23.065], [5.111, 5.41, 22.58], [10.486, 4.528, 19.227], [1.782, 4.699, 14.096], [9.027, 3.028, 12.657], [7.075, 0.227, 13.352], [7.008, 5.596, 16.482], [1.817, 8.029, 13.922], [5.262, 3.478, 20.174], [1.928, 5.44, 17.621], [2.959, 9.466, 20.56], [3.351, 6.778, 20.989], [8.402, 3.648, 17.628], [1.481, 10.073, 18.432], [6.651, 0.745, 17.049], [1.661, 2.17, 18.996], [8.37, 6.181, 18.625], [5.501, 3.051, 17.744], [1.407, 9.628, 16.494], [8.271, 9.808, 16.86], [10.299, 6.958, 16.326], [3.746, 9.249, 16.641], [4.683, 0.919, 16.266], [0.749, 2.097, 13.929], [4.874, 7.974, 15.331], [9.171, 0.618, 13.552], [5.182, 4.626, 14.958], [6.506, 8.338, 17.093], [7.314, 0.208, 11.52]]}, "structure_after_r2SCAN": {"cell_angstrom": [10.5, 10.5, 30.0], "elements": "O O O O O Si Si O Si Si Si Si O O O O O O Si O O O Si O Si Si O Si Si O O O O O O Si O O O O Si O O O O Si Si Si O O O Si Si Si O O O O O O O Si O O O Si O O Si Si O O Hf O O O Hf Hf O O O O Hf O O Hf O O Hf O Hf O O O Hf O O O O O Hf Hf O O O O O O O Hf O O O O O O O Hf Hf Hf Hf O O O O O Hf O O Hf Hf O O Hf Hf O O Hf Hf O Hf Hf O O O O Pa O B O Pa O O O O O O O O Pa Pa B O Pa O Pa O O O O", "tags": "00011101110100101100001110110011101000110001010010101100001001111000111112211211212111211122221112222112222221121112112221112222221211211211122111111111111111111111111111", "positions_angstrom": [[0.65, 7.372, 8.859], [7.923, 1.244, 9.088], [8.606, 9.774, 6.075], [3.05, 3.844, 16.885], [4.235, 6.735, 10.974], [7.774, 6.781, 10.273], [7.054, 9.508, 6.518], [6.626, 7.619, 11.018], [8.057, 2.832, 9.422], [5.382, 3.105, 11.24], [3.577, 5.791, 7.45], [5.238, 7.722, 11.808], [9.646, 9.429, 8.383], [1.666, 3.479, 5.523], [9.084, 7.699, 10.378], [0.365, 2.667, 7.621], [10.36, 5.176, 12.164], [1.157, 7.178, 13.099], [6.63, 6.561, 7.253], [2.725, 1.775, 7.145], [2.504, 6.864, 6.851], [7.392, 6.573, 8.698], [10.061, 1.795, 12.813], [1.084, 9.237, 14.375], [5.26, 3.283, 14.119], [6.426, 0.661, 8.825], [5.128, 0.291, 9.729], [9.174, 4.307, 11.553], [10.016, 9.482, 6.815], [9.395, 3.806, 5.75], [9.346, 3.394, 10.213], [8.022, 5.394, 11.116], [4.79, 9.315, 11.846], [0.58, 0.2, 6.632], [3.636, 6.428, 16.592], [1.262, 1.297, 7.634], [8.175, 3.65, 8.063], [7.003, 2.709, 5.824], [6.676, 3.048, 10.289], [4.289, 4.012, 10.487], [0.353, 3.848, 6.474], [1.536, 0.612, 9.063], [5.041, 6.431, 7.542], [2.76, 0.243, 11.23], [3.737, 4.37, 6.704], [8.199, 5.358, 17.154], [5.783, 1.675, 6.133], [3.136, 2.977, 6.139], [6.257, 2.08, 14.619], [4.432, 2.27, 5.406], [0.33, 1.34, 11.435], [7.929, 3.869, 6.477], [3.428, 5.402, 10.444], [1.258, 0.294, 10.623], [6.676, 9.743, 8.091], [6.801, 7.912, 6.348], [5.627, 1.62, 7.768], [6.175, 0.134, 5.692], [5.517, 7.452, 13.394], [0.434, 5.36, 7.091], [0.163, 8.031, 6.398], [10.223, 8.484, 9.578], [0.566, 9.334, 10.661], [4.894, 1.612, 11.811], [3.044, 7.972, 14.283], [0.928, 6.899, 7.304], [2.892, 5.455, 8.882], [7.207, 5.324, 6.366], [4.358, 0.207, 11.112], [1.297, 5.586, 12.774], [2.256, 5.252, 11.518], [1.012, 7.078, 16.053], [10.108, 2.884, 18.232], [1.449, 0.239, 22.506], [10.193, 8.344, 24.516], [6.781, 6.484, 20.782], [6.647, 7.685, 18.921], [3.196, 1.655, 22.989], [-0.003, 9.511, 20.517], [10.161, 1.53, 20.851], [6.698, 0.286, 24.46], [8.111, 9.187, 19.057], [10.194, 6.904, 22.992], [10.039, 0.5, 16.552], [8.664, 1.334, 18.727], [8.791, 5.44, 20.349], [4.945, 8.018, 22.702], [7.662, 9.6, 14.97], [1.407, 0.591, 20.233], [5.471, 8.82, 19.953], [4.946, 9.492, 24.09], [8.456, 5.49, 22.506], [3.195, 0.286, 24.462], [8.442, 8.016, 22.704], [1.893, 3.026, 15.098], [0.565, 3.578, 16.635], [5.714, 3.792, 12.653], [6.692, 8.344, 24.518], [4.945, 2.77, 22.698], [6.697, 5.535, 24.461], [4.946, 4.241, 24.089], [1.438, 7.947, 20.413], [2.445, 1.172, 16.115], [10.198, 5.535, 24.466], [3.196, 5.536, 24.464], [3.196, 8.346, 24.516], [8.456, 0.238, 22.506], [1.448, 5.488, 22.506], [10.198, 0.284, 24.464], [5.012, 4.95, 16.85], [5.121, 10.113, 14.683], [8.446, 2.767, 22.704], [3.02, 4.813, 19.249], [4.305, 0.941, 18.608], [5.355, 6.115, 18.614], [1.445, 8.017, 22.705], [1.439, 7.186, 18.618], [3.479, 2.836, 19.02], [3.194, 6.906, 22.991], [6.693, 6.906, 22.992], [1.446, 9.491, 24.091], [9.663, 8.346, 16.642], [7.944, 3.679, 20.058], [3.827, 2.526, 14.451], [4.95, 0.243, 22.505], [10.197, 3.094, 24.513], [8.446, 9.49, 24.091], [6.694, 3.096, 24.515], [1.448, 2.767, 22.702], [1.448, 4.24, 24.091], [8.736, 0.101, 20.402], [3.198, 3.095, 24.515], [3.187, 1.65, 20.816], [4.691, 5.518, 20.384], [6.695, 1.657, 22.99], [10.244, 6.808, 20.902], [9.523, 5.921, 16.37], [8.449, 4.24, 24.09], [4.632, 10.468, 20.389], [6.66, 1.058, 20.531], [6.824, 2.492, 18.981], [10.197, 1.654, 22.989], [4.947, 5.491, 22.504], [10.382, 4.632, 19.088], [1.756, 4.761, 14.094], [9.012, 3.077, 12.631], [7.055, 0.277, 13.29], [6.837, 5.764, 16.443], [1.726, 8.11, 13.904], [5.141, 3.548, 20.072], [1.734, 5.503, 17.517], [2.809, 9.545, 20.532], [3.182, 6.847, 20.909], [8.266, 3.752, 17.456], [1.363, 10.08, 18.405], [6.56, 0.922, 17.19], [1.473, 2.233, 18.92], [8.224, 6.244, 18.569], [5.286, 3.096, 17.629], [1.31, 9.727, 16.432], [8.192, 9.996, 16.919], [10.173, 7.134, 16.303], [3.651, 9.426, 16.594], [4.609, 0.977, 16.253], [0.717, 2.131, 13.875], [4.799, 8.042, 15.343], [9.114, 0.661, 13.423], [5.146, 4.644, 14.936], [6.373, 8.486, 17.066], [7.251, 0.144, 11.464]]}, "run_times": ["melt and quench of 2 cells with the learned potential PET-MAD, 64 runs (170 atoms): 2,174 to 5,826 s each on 4 vCPUs (AMD EPYC, Intel Xeon).", "r²SCAN relaxation, 128 runs (170 atoms): 224 to 2,794 s each on 16 vCPUs (AMD EPYC, Intel Xeon).", "HSE06 single point, 4 runs (170 atoms): 547 to 1,471 s each on 16 vCPUs (AMD EPYC, Intel Xeon)."]}